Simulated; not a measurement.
{"formula": "TiMo4Al", "space_group": "C2/m", "property": "Bader charges", "method": {"name": "r²SCAN, with Bader's analysis of the density", "program": "our DFT code", "known_error": "In our tests on over 100 crystals, our DFT code's and VASP's mean charges of an element differed by 0.01 e in the median, and by about 0.3 e at most, in perchlorates, where our DFT code's match a calculation with all the electrons."}, "notes": ["Sites are numbered by element in the order of the structure's list, and are given only where an element's atoms differ by 0.05 e or more.", "A Bader charge is not an oxidation state: in a salt it's usually smaller, and in an alloy it also counts how the atoms share the space.", "Our own script averages the atoms' charges, and gives any maximum of the density on a bond between two like atoms of a non-metal or metalloid to those atoms.", "Electrons between the atoms, as in an electride, count as an atom's unless the density has a maximum there."], "values": {"mean_charges_e": {"Ti": 1.17, "Mo": -0.47, "Al": 0.7}, "charges_of_unlike_sites_e": {"Mo1": -0.41, "Mo2": -0.53}, "mean_basin_volumes_Å3": {"Ti": 10.3, "Mo": 18.0, "Al": 11.3}}, "structure": {"cell": {"a": 9.825, "b": 3.169, "c": 6.311, "beta": 107.79}, "sites": [["Ti", "2a", 0, 0, 0], ["Mo", "4i", 0.3185, 0, 0.6646], ["Mo", "4i", 0.3315, 0, 0.1647], ["Al", "2c", 0, 0, 0.5]], "relaxed_in": "r²SCAN", "starting_structure": "a calculated one from the Alexandria database"}, "ground_state": {"method": "r²SCAN", "program": "our DFT code", "energy_above_hull_meV_per_atom": 89, "magnetic_order": "none"}, "run_times": {"this_property": ["Our DFT code, r²SCAN single point with Bader charges (6 atoms, 972 k-points): 41 s on 4 vCPUs (AMD EPYC)."]}}